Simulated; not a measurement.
{"series": "CH* → C* + H* on Rh(211)", "what_changes": "the layer that covers the face", "about": "These values are gathered from the members' own records, and the series may have further members that aren't given here. A pair of members is compared in the methods that have both. The methods disagree on it if two put it in opposite orders, each by more than any stated margin, and it's otherwise too close to tell if one is within that margin. Signs are counted likewise. A percentage is null where the mean size is within the margin. Agreement between methods doesn't show that they're right.", "quantities": [{"quantity": "the top above the reactants, in eV", "methods_and_checks": ["Plane-wave PAW DFT. rev-vdW-DF2 made the structures and vibrations, from starts that learned potentials proposed, and r²SCAN+rVV10, optB88-vdW and RPBE are single points on those structures. optB88-vdW is close kin to rev-vdW-DF2, so their agreement shows little. RPBE has no dispersion, so it binds large fragments too weakly, to the slab and to each other. A star marks what is adsorbed. Energies are electronic, with no zero-point energy unless they say so. PET-MAD ran with D3 dispersion. A covered cell keeps its whole layer, and no barrier to getting through that is counted. Against 15 barriers of small molecules on Ru, Rh, Ir and NiAl, derived from measurements (three are those of functionals that match molecular beams, one of them RPBE), the mean absolute error was 0.41 eV (46% of the mean size) in rev-vdW-DF2, 0.50 (55%) in r²SCAN+rVV10, 0.35 (39%) in optB88-vdW and 0.16 (18%) in RPBE. On average rev-vdW-DF2 put the 7 from the gas 0.56 eV (77%) too low, the 5 splittings on the surface 0.29 eV (31%) too low and the 3 recombinations 0.28 eV (22%) too high. In rev-vdW-DF2, 29 differences between them of over 0.2 eV (0.87 on average) were 58% off, and 86% had the right sign. So rev-vdW-DF2 missed our pass mark (0.2 eV and 25%, with differences under 50% off and 85% right in sign). RPBE met it. Trends between faces are barely tested. No measured case had a halogen, a precursor or a large ligand, or was on Mo or a silicide. That check is of clean faces. Among spectators only two values were checked, water's binding among O on Ru and CO's barrier to burning among O on Rh (with 0.44 of a layer, against the measured 0.5), and the mean absolute error was 0.18 eV (20% of the mean size) in rev-vdW-DF2, 0.33 (37%) in r²SCAN+rVV10, 0.18 (21%) in optB88-vdW and 0.27 (30%) in RPBE. These are too few for a pass."], "members": [{"member": "none", "rev-vdW-DF2": 0.72, "r²SCAN+rVV10": 0.72, "optB88-vdW": 0.81, "RPBE": 0.77}, {"member": "C*, 6 in the cell, or 5.6 a nm²", "note": "Its own record lists doubts.", "rev-vdW-DF2": 1.22, "r²SCAN+rVV10": 1.2, "optB88-vdW": 1.2, "RPBE": 1.2}], "agreement": {"margin": 0.05, "all methods but RPBE": {"on_each_member's_sign": {"agree": 2, "disagree": 0}, "on_each_pair's_order": {"agree": 1, "disagree": 0}}, "all methods": {"on_each_member's_sign": {"agree": 2, "disagree": 0}, "on_each_pair's_order": {"agree": 1, "disagree": 0}}, "r²SCAN+rVV10 against rev-vdW-DF2": {"on_each_member's_sign": {"agree": 2, "disagree": 0}, "on_each_pair's_order": {"agree": 1, "disagree": 0}, "mean_difference": -0.01, "mean_absolute_difference_as_percent_of_the_mean_size": 1.0, "mean_absolute_difference_in_changes_between_members_as_percent_of_their_mean_size": 4.0}, "optB88-vdW against rev-vdW-DF2": {"on_each_member's_sign": {"agree": 2, "disagree": 0}, "on_each_pair's_order": {"agree": 1, "disagree": 0}, "mean_difference": 0.035, "mean_absolute_difference_as_percent_of_the_mean_size": 5.7, "mean_absolute_difference_in_changes_between_members_as_percent_of_their_mean_size": 22.0}, "RPBE against rev-vdW-DF2": {"on_each_member's_sign": {"agree": 2, "disagree": 0}, "on_each_pair's_order": {"agree": 1, "disagree": 0}, "mean_difference": 0.015, "mean_absolute_difference_as_percent_of_the_mean_size": 3.6, "mean_absolute_difference_in_changes_between_members_as_percent_of_their_mean_size": 14.0}}}]}